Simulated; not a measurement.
{"formula": "Bi2O2(SeO3)", "space_group": "Aem2", "property": "the electronic and static permittivities, Born charges and optical vibrations at Γ", "method": {"name": "the dielectric response, starting from the crystal as relaxed in HSE06", "program": "our DFT code", "run_in": "HSE06", "by_quantity": ["birefringence: HSE06, of the electrons alone, at long wavelengths; in size", "refractive index: HSE06, of the electrons alone, at long wavelengths"], "in_general": "Perturbation theory gives the electronic permittivity and, except in most magnets, the Born charges. Where it can't take the ground state's functional, another stands in. Harmonic vibrations give the ions' part. Against measurements, r²SCAN's electronic permittivity was typically 5% off (HSE06's 2%), at worst 31% high or 66% low, and the top frequency 3%. Across 120 crystals, r²SCAN's static permittivity was typically 4% off below 20, and 21% above. Our DFT code gives the electrons' response and force constants. A repeat uses VASP. Our own scripts take slopes where runs give only forces or Berry phases, impose symmetry and sum rules, find the modes, and apply Gonze and Lee's formulas.", "caveats": ["Our DFT code calculated the response to a field and the vibrations at Γ by perturbation theory in HSE06, for the relaxed crystal. The force constants come from a coarser k-mesh than usual, and are corrected by the change that r²SCAN shows between the two. The field's k-mesh was a little too coarse. So the response is corrected by two thirds of the change that r²SCAN shows from that mesh to a converged one, since HSE06's electronic permittivity changed by about that share in our tests.", "Those differ slightly, which adds to the error of any difference between the runs, and can by itself fail a check."]}, "caution": "Some of these results are doubtful; see the notes after them.", "structure": {"cell": {"a": 11.674, "b": 16.487, "c": 5.5}, "sites": [["Bi", "4c", 0.1198, 0.25, 0], ["Bi", "4c", 0.3701, 0.25, 0.4602], ["Bi", "8d", 0.1063, 0.0851, 0.452], ["Se", "8d", 0.3532, 0.0897, 0.9577], ["O", "4a", 0, 0, 0.25], ["O", "4c", 0.2021, 0.25, 0.3507], ["O", "8d", 0.0163, 0.1602, 0.1779], ["O", "8d", 0.2323, 0.0558, 0.0902], ["O", "8d", 0.2953, 0.1568, 0.7557], ["O", "8d", 0.413, 0.1512, 0.1704]], "relaxed_in": "HSE06", "starting_structure": "a measured one from the Crystallography Open Database"}, "values": {"electronic_permittivity": 4.25, "static_permittivity": null, "refractive_index": 2.061, "birefringence": 0.131, "lowest_optical_vibration_at_Γ_in_cm⁻¹": 12, "highest_vibration_at_Γ_without_the_longitudinal_shift_in_cm⁻¹": 849, "highest_vibration_at_Γ_with_the_longitudinal_shift_in_cm⁻¹": 852}, "notes_on_the_results": {"notes": ["Our DFT code calculated the response to a field and the vibrations at Γ by perturbation theory in HSE06, for the relaxed crystal. The force constants come from a coarser k-mesh than usual, and are corrected by the change that r²SCAN shows between the two. The field's k-mesh was a little too coarse. So the response is corrected by two thirds of the change that r²SCAN shows from that mesh to a converged one, since HSE06's electronic permittivity changed by about that share in our tests. Uncorrected, its mean is 4.20.", "Electronic permittivity ε∞, with the ions held: 3.97 along a, 4.26 along b and 4.51 along c, with a mean of 4.25. Well below the gap and above the vibrations, the mean gives a refractive index of 2.061, and the birefringence is 0.131. Light that passes straight through the layers has indices of 2.065 and 2.124, which differ by 0.059.", "Born charges in e, as means over directions, with their range over an element's sites: Bi +3.84 to +4.52, Se +2.91, O −2.65 to −2.06.", "The static permittivity is too unsure to count as a result. A polar vibration, at 12 cm⁻¹, is too near zero to tell whether the crystal would distort, since for such a vibration a real frequency under 20 cm⁻¹ can't be told from an imaginary one. As calculated, the static permittivity would be 11.5 along a, 251 along b and 32.8 along c, with a mean of 98.6. The polar vibrations' mean frequency, weighted by what each adds and taken over inverse squares, is only roughly 13 cm⁻¹.", "Optical vibrations at Γ, without the longitudinal shift, run from 12 to 849 cm⁻¹, and number 93. The lowest one's kinetic energy is 67% Bi and 25% O, and the highest one's 90% O and 10% Se. With the field that a long polar wave brings, the highest frequency in any direction is 852 cm⁻¹."], "on_the_method": {"caveats": ["The static permittivity is too unsure to count as a result. A polar vibration, at 12 cm⁻¹, is too near zero to tell whether the crystal would distort, since for such a vibration a real frequency under 20 cm⁻¹ can't be told from an imaginary one."]}}, "run_times": {"this_calculation": ["Our DFT code, HSE06 DFPT Γ-point phonons with their ground state (32 atoms, 6 k-points): 20 min on 16 vCPUs (AMD EPYC).", "Our DFT code, r²SCAN DFPT Γ-point phonons with their ground state, 2 runs (32 atoms): 78 s (6 k-points) and 2.4 min (24 k-points) on 16 vCPUs.", "Our DFT code, HSE06 single point (32 atoms, 6 k-points): 36 s on 16 vCPUs (AMD EPYC).", "Our DFT code, HSE06 DFPT permittivity and Born charges with their ground state (32 atoms, 6 k-points): 22 min on 16 vCPUs (Intel Xeon).", "Our DFT code, r²SCAN DFPT permittivity and Born charges with their ground state (32 atoms, 6 k-points): 4.2 min on 16 vCPUs (Intel Xeon).", "Our DFT code, r²SCAN DFPT permittivity and Born charges with their ground state (32 atoms, 24 k-points, further k-points of its own for the field's response): 25 s on 16 vCPUs (AMD EPYC).", "Together these used 14 vCPU-hours."]}}